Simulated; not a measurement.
{"formula": "WB", "space_group": "I4_1/amd", "property": "optical response and colour of a metal", "method": {"name": "r²SCAN", "program": "dft", "known_error": "In our tests on 21 metals, its reflectance near 633 nm missed the measured one by 4 percentage points in the median, but by 19 to 28 in copper, TiN and AuAl₂, and in an earlier test by 38 in VN."}, "notes": ["The spectrum is that of independent particles, without local fields or spin–orbit coupling. The free electrons' damping isn't calculated, but taken as 0.1 eV. The transitions between bands are smeared by 0.1 eV, and their lifetimes, which would smooth peaks and dips, are left out.", "A reflectance is a flat surface's at normal incidence, and the colour is that of its mirror reflection in daylight. They and ε are means over polarisations. The film is free-standing and has that mean ε, and the sunlight is AM1.5G. The sphere is far smaller than the wavelength, and a value for a range is a mean over photon energy.", "The lowest plasmon is taken as the first energy at which ε₁ rises through zero with an ε₂ under 2, or under 5 if that zero is sharp."], "values": {"unscreened_plasma_energy_of_free_electrons_eV": 5.91, "least_unscreened_plasma_energy_over_polarisations_eV": 4.95, "polarisation_of_plasmon_and_onset": "across c", "lowest_plasmon_eV": null, "interband_onset_eV": null, "reflectance_percent": {"450 nm": 62, "550 nm": 63, "633 nm": 61, "650 nm": 61}, "permittivity_at_633_nm": {"ε1": -1.0, "ε2": 30}, "interband_ε2": {"0.5 eV": 80, "0.75 eV": 59, "1 eV": 42, "1.25 eV": 44, "1.5 eV": 33, "2 eV": 30, "3 eV": 14, "5 eV": 11}, "plasmonic_quality_−ε1/ε2_at_633_nm": 0.03, "colour_CIELAB": {"L*": 83, "a*": -2, "b*": 0, "C*": 2}, "sunlight_absorbed_by_an_opaque_piece_percent": 34, "daylight_through_a_10_nm_film_percent": 14, "width_of_hyperbolic_range_eV": 0.0, "absorption_of_a_small_sphere_in_water_um2_per_um3": {"400 to 700 nm": 12, "700 to 1350 nm": 3.7}, "mean_interband_ε2_from_800_to_2500_nm": 49}, "structure": {"origin_choice": 2, "cell": {"a": 3.129, "c": 16.891}, "sites": [["W", "8e", 0, 0.25, 0.0719], ["B", "8e", 0, 0.25, 0.2188]], "relaxed_in": "r²SCAN", "starting_structure": "a measured one from the Crystallography Open Database"}, "ground_state": {"method": "r²SCAN", "program": "dft", "energy_above_hull_meV_per_atom": 0, "magnetic_order": "none"}, "notes_on_the_results": {"notes": ["The free electrons' plasma energy is 5.91 eV (6.3 across c and 4.9 along c). The plasmon is given for light polarised across c, where the crystal conducts best. That polarisation's ε₁ first rises through zero at 1.67 eV, but with an ε₂ of 30 that is too damped to count as a plasmon. That polarisation has no plasmon up to 24 eV.", "Up to 8 eV, the mean ε₂ of the transitions between bands has a local peak of 14 at 6.1 eV. For light polarised across c, the ε₂ of the transitions between bands is already over 1 at 0.3 eV, the lowest energy that is looked at, so no onset is given.", "At 633 nm, by axis, ε is 1.3 + 31i across c and −5.6 + 29i along c. Depending on the polarisation, it reflects 60% across c and 63% along c, a contrast of 3 points.", "The absorption of a small sphere of it in water has no strong, clear peak between 0.5 and 5 eV, but rises to 36 μm² per μm³ by 5 eV. The sphere's plasmon needs ε₁ near −3.5 and a small ε₂.", "From 3.56 eV to 4.53 eV, ε₁ is negative for one polarisation and positive for another, and that is the widest of several such stretches. But to count as hyperbolic it has to be larger in size than ε₂ in both, and no such range is 0.05 eV wide. Within that stretch it comes nearest at 3.87 eV, where ε is 1.2 + 10i across c and −1.4 + 12i along c."]}, "run_times": {"this_property": ["r²SCAN single point with independent-particle optics (8 atoms, 800 k-points, 49 empty bands): 6.3 min on 4 vCPUs (Intel Xeon)."]}}